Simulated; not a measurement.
{"material": "amorphous SiO₂/largely crystalline HfO₂ with an oxide layer of 50% Al and 50% Ca, at 3.6×10¹⁴ cations/cm²", "family": "thinner and thicker dipole layers between amorphous silica and largely crystalline hafnia", "design": {"dopant": "Al", "codopant": "Ca", "share": 50, "cations": 4}, "added_cations_1e14_per_cm2": {"Al": 1.81, "Ca": 1.81}, "method": "Learned potentials made this structure. NEP89 quenched the two films, and PET-MAD relaxed them, and then, with every mass set to 25 u, melted the middle of the stack at 5000 K, held it at 3200 K for 4.5 ps, cooled it to 1400 K in 9 ps and then to 100 K, and relaxed it. r²SCAN at 500 eV (PAW, Γ point, dipole correction) then relaxed it for up to 12 steps, towards 0.12 eV/Å. Atoms tagged 0 stayed where the potentials put them, and those tagged 2 moved as one body. The undoped stacks' and crystalline oxides' values were calculated beforehand in the DFT code, with the same PAW files. A threshold shift is the vacuum step of a blank, which is the same stack with a layer of HfO₂, less this stack's. The blank's layer has as many cations as this one. What HSE06 adds to the blank is taken from a blank with eight. No cell was tested for whether bonds still join the silica to the hafnia.", "check_against_measurements": "At this dose the method failed its check. With La, Al and Y, mean shifts from the blank were 0.165 V off, where predicting no shift gives 0.166, though the three came out in the measured order. From the stack with no layer, which wasn't the check's zero, they were 0.05 V off. The measured values were interpolated or scaled from other doses, and the other elements and quantities are unchecked at this one. Measured with Al alone, in other stacks: +40 mV for each 10¹⁴/cm² (Suarez-Segovia et al., IEEE Electron Device Letters), and +0.12 V for 0.56 nm of its oxide (Zheng et al., IEEE Transactions on Electron Devices, 2022). No measured shift was compared for Ca.", "limits": "There is no silicon channel, gate metal or fixed charge, and the layer was put at the interface by hand. The potentials have no explicit long-range electrostatics. PET-MAD's energies favour large dipoles more than r²SCAN's do, so it probably exaggerates differences between layers. The slab's free faces can set its gap. The melt's height is fixed by an assumed volume for each oxide, which the added thickness mostly repeats.", "note": "This is one small glass. Its step scatters from glass to glass by 0.6 to 1.2 V, depending on the layer, so only the mean of many is a prediction. A state's shares are as the DFT code divides it among the atoms, and another division would give other shares.", "zero_of_the_shifts": "The blank only adds HfO₂ to HfO₂, which should shift nothing, yet its vacuum step lies 0.21 ± 0.05 V from that of the stack with no layer, for an unknown cause. So the zero of these shifts is unsure by about that much, and those from the blank were mostly more negative than the measured ones.", "threshold_shift_of_all_cells_V": {"mean": -0.305, "standard_error": 0.076, "cells": 128, "mean_from_the_stack_with_no_layer": -0.091}, "r2SCAN": {"vacuum_step_hafnia_less_silica_eV": -1.696, "slab_gap_eV": 3.602, "highest_filled_state_shares": {"O": 0.95, "Si": 0.03, "Hf": 0.0, "Al": 0.0, "Ca": 0.01}, "lowest_empty_state_shares": {"O": 0.42, "Si": 0.0, "Hf": 0.57, "Al": 0.0, "Ca": 0.0}, "threshold_shift_V": 0.507, "largest_force_left_eV_per_angstrom": 0.657, "dopants": {"Al": {"effective_coordination_number": 4.39, "oxygen_bond_angstrom": 1.8, "share_of_its_oxygens_on_Si": 0.5, "share_of_its_oxygens_on_Hf": 0.5}, "Ca": {"effective_coordination_number": 4.43, "oxygen_bond_angstrom": 2.318, "share_of_its_oxygens_on_Si": 0.56, "share_of_its_oxygens_on_Hf": 0.56}}, "Si_O_Si_bridges": 42, "oxygens_on_one_Si": 12, "O_O_bonds": 0}, "structure_from_the_learned_potentials": {"cell_angstrom": [10.5, 10.5, 28.0], "elements": "O O Si O O O O O O O Si O O O Si Si O O Si Si O O Si Si O O Si O Si Si O Si Si Si Si Si O Si Si O Si O Si O O O O O Si O O O O O O Si O O O O O O O Si O O Si O O O O O O Hf Hf Hf O O O Hf O O O O O Hf O O O Hf Hf Hf O O O Hf O O O O O Hf O O O O O O O Hf O O O O Hf O Hf O O Hf Hf O O O Hf O O O O O Hf O Hf Hf Hf Hf O Hf O O O Hf O Hf O Al O O O O Ca Ca Al", "tags": "101000101101001011110110100000111000111111111010111100001000001000010111221122212111221111121222212112122121221211111212211122222221111211122221111111111", "positions_angstrom": [[8.736, 8.633, 10.381], [10.096, 2.97, 6.373], [2.195, 0.225, 11.438], [10.276, 7.886, 8.496], [8.275, 9.634, 7.853], [0.673, 5.413, 7.614], [8.43, 5.063, 10.495], [6.567, 9.819, 5.708], [1.161, 6.102, 10.02], [2.998, 3.228, 13.913], [7.968, 6.648, 6.722], [7.026, 7.265, 13.724], [10.433, 0.871, 7.917], [6.603, 4.826, 8.714], [6.357, 8.71, 13.06], [10.237, 1.318, 6.363], [5.384, 5.256, 13.936], [6.84, 2.105, 13.641], [7.974, 3.022, 12.91], [2.148, 5.427, 11.127], [8.426, 7.992, 5.866], [3.352, 1.419, 11.107], [6.648, 5.774, 13.004], [3.906, 7.888, 8.272], [3.217, 6.622, 11.459], [9.047, 0.356, 5.738], [1.273, 0.52, 8.748], [5.052, 3.951, 6.892], [8.095, 9.594, 6.24], [8.754, 8.41, 8.804], [5.973, 3.771, 11.118], [3.778, 8.132, 11.35], [3.073, 2.576, 9.928], [2.573, 0.771, 6.208], [4.541, 2.48, 7.343], [5.128, 10.182, 6.373], [2.891, 9.368, 11.936], [2.03, 4.508, 14.009], [8.819, 9.587, 11.702], [7.219, 9.62, 12.095], [6.785, 4.92, 10.364], [5.014, 8.228, 12.384], [4.393, 5.776, 15.156], [2.941, 4.073, 10.572], [1.487, 5.04, 12.56], [2.347, 10.496, 7.644], [7.768, 4.62, 13.258], [4.578, 6.407, 8.123], [9.331, 3.73, 10.367], [0.19, 3.261, 11.072], [6.429, 6.181, 11.448], [8.328, 2.741, 11.332], [7.896, 7.128, 8.291], [5.435, 1.147, 7.055], [3.135, 2.264, 6.547], [9.962, 4.317, 7.335], [9.405, 0.482, 11.266], [4.354, 2.448, 8.95], [2.32, 7.533, 8.033], [6.473, 6.124, 6.365], [8.878, 5.3, 6.612], [1.109, 0.936, 5.528], [4.126, 8.436, 9.792], [0.96, 6.769, 8.508], [9.624, 3.639, 8.782], [4.681, 8.892, 7.258], [5.628, 5.337, 7.515], [1.764, 2.046, 9.169], [3.78, 10.468, 5.449], [9.549, 9.052, 13.051], [2.885, 5.824, 14.557], [1.383, 10.184, 10.099], [5.8, 5.71, 20.54], [7.055, 2.208, 22.122], [0.165, 4.417, 16.987], [8.697, 2.282, 18.15], [8.523, 5.712, 20.727], [5.8, 2.209, 20.54], [5.763, 0.46, 22.497], [6.852, 7.88, 15.929], [5.761, 7.465, 22.496], [3.506, 9.569, 16.879], [0.437, 2.353, 17.731], [9.472, 2.524, 13.483], [0.508, 3.961, 22.488], [9.639, 7.461, 21.015], [4.212, 7.431, 18.856], [9.193, 5.676, 16.9], [1.732, 4.5, 18.405], [6.726, 0.788, 15.397], [9.631, 9.034, 17.963], [7.057, 9.207, 22.122], [0.676, 0.837, 15.12], [3.275, 2.211, 20.736], [5.803, 9.206, 20.538], [9.637, 3.961, 21.014], [0.509, 0.46, 22.489], [6.696, 6.707, 17.439], [8.525, 9.21, 20.728], [9.475, 4.065, 18.909], [1.527, 8.623, 14.426], [4.387, 7.463, 21.026], [4.729, 0.625, 18.922], [8.204, 7.459, 22.545], [2.949, 3.961, 22.548], [6.348, 9.461, 16.99], [5.761, 3.963, 22.497], [0.734, 9.01, 16.872], [8.202, 3.961, 22.54], [1.8, 9.21, 22.122], [3.202, 2.041, 17.486], [0.507, 7.46, 22.489], [4.677, 7.344, 15.546], [1.233, 0.948, 12.47], [7.992, 5.571, 18.457], [7.009, 3.73, 18.272], [2.014, 2.626, 18.85], [0.551, 5.705, 20.532], [9.136, 3.035, 16.297], [1.801, 5.708, 22.12], [7.056, 5.711, 22.122], [2.064, 6.509, 17.066], [8.773, 8.583, 16.144], [5.123, 1.875, 15.855], [9.638, 0.462, 21.016], [3.272, 9.213, 20.736], [2.948, 0.461, 22.551], [3.273, 5.712, 20.734], [0.548, 2.209, 20.534], [8.204, 0.459, 22.543], [4.389, 0.462, 21.027], [9.345, 0.378, 18.787], [2.482, 8.114, 16.018], [4.864, 9.282, 18.261], [10.317, 9.523, 14.84], [4.389, 3.963, 21.025], [7.078, 1.37, 17.356], [5.287, 2.394, 17.86], [9.222, 7.391, 18.927], [0.55, 9.206, 20.534], [8.521, 2.21, 20.728], [1.802, 2.21, 22.12], [2.947, 7.461, 22.549], [3.461, 5.64, 18.193], [6.188, 9.512, 14.467], [9.822, 1.932, 15.123], [0.892, 4.174, 15.133], [4.195, 3.854, 18.965], [8.699, 0.556, 15.208], [4.439, 4.93, 16.541], [2.817, 1.454, 15.44], [4.787, 2.858, 12.632], [10.275, 1.807, 11.978]]}, "structure_after_r2SCAN": {"cell_angstrom": [10.5, 10.5, 28.0], "elements": "O O Si O O O O O O O Si O O O Si Si O O Si Si O O Si Si O O Si O Si Si O Si Si Si Si Si O Si Si O Si O Si O O O O O Si O O O O O O Si O O O O O O O Si O O Si O O O O O O Hf Hf Hf O O O Hf O O O O O Hf O O O Hf Hf Hf O O O Hf O O O O O Hf O O O O O O O Hf O O O O Hf O Hf O O Hf Hf O O O Hf O O O O O Hf O Hf Hf Hf Hf O Hf O O O Hf O Hf O Al O O O O Ca Ca Al", "tags": "101000101101001011110110100000111000111111111010111100001000001000010111221122212111221111121222212112122121221211111212211122222221111211122221111111111", "positions_angstrom": [[8.788, 8.654, 10.372], [10.096, 2.97, 6.373], [2.214, 0.216, 11.404], [10.276, 7.886, 8.496], [8.275, 9.634, 7.853], [0.673, 5.413, 7.614], [8.407, 5.05, 10.495], [6.567, 9.819, 5.708], [1.126, 6.114, 9.998], [2.773, 3.418, 13.897], [7.968, 6.648, 6.722], [7.028, 7.21, 13.624], [10.433, 0.871, 7.917], [6.603, 4.826, 8.714], [6.385, 8.655, 12.945], [10.237, 1.318, 6.363], [5.231, 5.27, 13.784], [6.774, 2.045, 13.519], [7.902, 2.992, 12.833], [2.105, 5.446, 11.088], [8.426, 7.992, 5.866], [3.36, 1.418, 11.109], [6.572, 5.755, 12.907], [3.906, 7.888, 8.272], [3.203, 6.612, 11.421], [9.047, 0.356, 5.738], [1.273, 0.52, 8.748], [5.052, 3.951, 6.892], [8.095, 9.594, 6.24], [8.754, 8.41, 8.804], [5.881, 3.851, 11.161], [3.777, 8.116, 11.335], [3.08, 2.58, 9.938], [2.573, 0.771, 6.208], [4.541, 2.48, 7.343], [5.128, 10.182, 6.373], [2.895, 9.358, 11.919], [1.802, 4.689, 13.944], [8.708, 9.674, 11.627], [7.08, 9.587, 11.86], [6.758, 4.928, 10.354], [4.97, 8.183, 12.411], [4.244, 5.903, 14.956], [2.895, 4.076, 10.58], [1.318, 5.16, 12.467], [2.347, 10.496, 7.644], [7.651, 4.582, 13.202], [4.578, 6.407, 8.123], [9.286, 3.698, 10.359], [0.136, 3.239, 11.091], [6.406, 6.237, 11.358], [8.222, 2.733, 11.248], [7.896, 7.128, 8.291], [5.435, 1.147, 7.055], [3.135, 2.264, 6.547], [9.962, 4.317, 7.335], [9.4, 0.534, 11.247], [4.354, 2.448, 8.95], [2.32, 7.533, 8.033], [6.473, 6.124, 6.365], [8.878, 5.3, 6.612], [1.109, 0.936, 5.528], [4.137, 8.443, 9.787], [0.96, 6.769, 8.508], [9.624, 3.639, 8.782], [4.681, 8.892, 7.258], [5.628, 5.337, 7.515], [1.767, 2.038, 9.187], [3.78, 10.468, 5.449], [9.27, 9.222, 13.077], [2.705, 6.06, 14.395], [1.376, 10.173, 10.092], [5.25, 5.817, 20.06], [6.504, 2.315, 21.641], [-0.552, 4.989, 16.627], [8.26, 2.421, 17.62], [7.973, 5.82, 20.246], [5.25, 2.316, 20.059], [5.212, 0.567, 22.016], [6.94, 7.873, 15.859], [5.211, 7.572, 22.016], [3.446, 9.637, 16.287], [-0.097, 2.485, 17.078], [9.382, 2.532, 13.452], [-0.042, 4.068, 22.008], [9.089, 7.568, 20.534], [3.568, 7.561, 18.374], [8.129, 6.11, 16.391], [1.107, 4.586, 17.946], [6.576, 0.809, 15.296], [9.62, 9.216, 17.844], [6.507, 9.314, 21.641], [0.478, 1.036, 14.896], [2.725, 2.318, 20.256], [5.253, 9.313, 20.058], [9.087, 4.068, 20.533], [-0.042, 0.567, 22.008], [6.136, 7.345, 17.665], [7.974, 9.317, 20.248], [8.916, 4.305, 18.397], [1.291, 8.804, 14.222], [3.837, 7.57, 20.546], [4.225, 0.619, 18.446], [7.654, 7.566, 22.064], [2.399, 4.068, 22.068], [6.286, 9.628, 16.709], [5.211, 4.07, 22.016], [0.709, 9.273, 16.714], [7.652, 4.068, 22.06], [1.25, 9.317, 21.641], [2.703, 2.124, 16.95], [-0.043, 7.568, 22.008], [4.7, 7.394, 15.336], [1.277, 0.938, 12.467], [7.184, 5.722, 18.185], [6.386, 3.955, 17.832], [1.474, 2.713, 18.276], [0.001, 5.812, 20.052], [8.67, 3.549, 15.9], [1.251, 5.816, 21.64], [6.506, 5.818, 21.641], [1.407, 6.628, 16.708], [8.746, 8.817, 16.011], [4.863, 1.884, 15.455], [9.088, 0.569, 20.535], [2.722, 9.32, 20.255], [2.398, 0.568, 22.07], [2.723, 5.819, 20.254], [-0.003, 2.316, 20.054], [7.654, 0.566, 22.063], [3.839, 0.569, 20.547], [9.017, 0.57, 18.428], [2.259, 8.177, 15.722], [4.69, 9.274, 17.808], [10.154, 9.766, 14.762], [3.839, 4.07, 20.544], [6.555, 1.536, 17.237], [4.751, 2.495, 17.435], [8.998, 7.472, 18.483], [-0.0, 9.313, 20.053], [7.971, 2.317, 20.247], [1.252, 2.317, 21.64], [2.397, 7.568, 22.069], [2.829, 5.74, 17.822], [6.393, 9.47, 14.339], [9.798, 2.29, 15.229], [0.547, 4.471, 14.977], [3.527, 3.909, 18.53], [8.54, 1.005, 15.621], [4.072, 5.038, 16.324], [2.657, 1.256, 14.928], [4.712, 2.978, 12.764], [10.294, 1.803, 12.039]]}, "run_times": ["melt and quench of 2 cells with the learned potential PET-MAD, 64 runs (153 atoms): 3,004 to 7,152 s each on 4 vCPUs (AMD EPYC).", "r²SCAN relaxation, 128 runs (153 atoms): 80 to 699 s each on 16 vCPUs (AMD EPYC, Intel Xeon).", "HSE06 single point, 4 runs (153 atoms): 375 to 753 s each on 16 vCPUs (AMD EPYC, Intel Xeon)."]}